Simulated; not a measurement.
{"formula": "C12H12ClNO3", "space_group": "P-1", "property": "band gap", "method": {"name": "HSE06, without phonons or spin–orbit coupling, but for the values that name the coupling", "program": "dft", "known_error": ""}, "notes": ["Coordinates of k are in the reciprocal axes of the conventional cell."], "structure": {"cell": {"a": 6.141, "b": 6.883, "c": 14.126, "alpha": 106.61, "beta": 92.55, "gamma": 102.85}, "sites": [["C", "2i", -0.006, 0.2405, 0.1589], ["C", "2i", 0.0907, 0.7628, 0.9403], ["C", "2i", 0.0732, 0.7648, 0.5031], ["C", "2i", 0.1212, 0.2708, 0.6873], ["C", "2i", 0.1336, 0.776, 0.7672], ["C", "2i", 0.1117, 0.7942, 0.3377], ["C", "2i", 0.1603, 0.3029, 0.5219], ["C", "2i", 0.1892, 0.791, 0.6016], ["C", "2i", 0.2073, 0.8111, 0.4313], ["C", "2i", 0.228, 0.2819, 0.7864], ["C", "2i", 0.2544, 0.3217, 0.6159], ["C", "2i", 0.4058, 0.7571, 0.0395], ["H", "2i", 0.1061, 0.2212, 0.831], ["H", "2i", 0.1158, 0.2484, 0.3385], ["H", "2i", 0.219, 0.8362, 0.284], ["H", "2i", 0.2733, 0.3426, 0.4697], ["H", "2i", 0.3136, 0.7972, 0.7789], ["H", "2i", 0.3125, 0.4427, 0.829], ["H", "2i", 0.323, 0.6055, 0.0471], ["H", "2i", 0.3572, 0.1932, 0.7765], ["H", "2i", 0.3821, 0.8824, 0.1026], ["H", "2i", 0.3875, 0.8659, 0.4506], ["H", "2i", 0.4353, 0.3759, 0.6348], ["H", "2i", 0.4166, 0.2307, 0.9679], ["O", "2i", 0.026, 0.25, -0.0065], ["O", "2i", 0.3124, 0.7778, 0.9485], ["O", "2i", 0.3938, 0.8298, 0.6197], ["N", "2i", 0.0515, 0.7686, 0.6751], ["Cl", "2i", 0.2811, 0.2739, 0.1794]], "relaxed_in": "r²SCAN+rVV10", "starting_structure": "a measured one from the Crystallography Open Database"}, "values": {"band_gap_eV": 3.51, "gap_type": "direct", "valence_top_at": "zone-boundary point k = (0, 0.5, −0.5)", "conduction_bottom_at": "zone-boundary point k = (0, 0.5, −0.5)", "least_direct_gap_eV": 3.51, "band_gap_with_spin_orbit_eV": 3.51}, "ground_state": {"method": "r²SCAN+rVV10", "program": "dft", "energy_above_hull_meV_per_atom": 240, "band_gap_eV": 2.73, "magnetic_order": "none"}, "notes_on_the_results": {"notes": ["Spin–orbit coupling doesn't change the gap in r²SCAN on this structure, and so is taken not to change HSE06's.", "The remaining notes are on the crystal's structure and ground state.", "Its volume ends 9% smaller than in the measured structure from which it began. The calculation leaves out thermal and zero-point expansion."]}, "run_times": {"this_property": ["HSE06 single point with band energies (58 atoms, 24 k-points, bands at 4 k-points): 37 s on 32 vCPUs (Intel Xeon).", "r²SCAN single point, 2 runs (58 atoms): 9 s (24 k-points) and 12 s (80 k-points) on 16 vCPUs.", "r²SCAN single point with band energies, 2 runs (58 atoms, 24 k-points): 15 s (bands at 7 k-points) and 17 s (bands at 80 k-points) on 16 vCPUs.", "r²SCAN+SOC single point with band energies (58 atoms, 24 k-points, with a search for the band edges over many further k-points): 20 s on 16 vCPUs (AMD EPYC).", "Together these used 39 vCPU-minutes.", "Of these, the runs added for a study of the band edges with spin–orbit coupling (methods run: r²SCAN, r²SCAN+SOC) used 19 vCPU-minutes.", "A calculation may also rest on runs that weren't added for it."]}}